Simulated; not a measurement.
{"formula": "Ba4Ir3TaO12", "space_group": "R-3m", "property": "relaxed structure and formation energy", "method": {"name": "r²SCAN", "program": "our DFT code", "known_error": "On oxides and halides in our tests, it missed measured formation enthalpies by 0.07 eV per atom and volumes by 1% on average. Its competing phases and elements may have used any of our builds. Put on one zero, their energies agreed within 0.13 meV per atom in nine of ten, but about one magnetic run in fifty ended in another state."}, "notes": ["A learned potential took the relaxation's first steps, and DFT finished it. No distortion of lower symmetry was looked for, except any that an order of spins or orbitals brings, so the crystal may be unstable against one.", "The values with spin–orbit coupling rest on a further run, with no atom moved. All the others leave it out. In our tests on six compounds, our DFT code and VASP differed by 0.01 eV per atom on average in the coupling's effect on the formation energy.", "The hull is built from a list of measured and predicted phases of these elements, in the same method. Most of those were relaxed by a learned potential and then loosely by DFT, which in a few left the potential's cell as it was.", "In our tests the cohesive energies of 22 transition metals missed by 0.4 eV per atom on average, and a compound carries its elements' errors in proportion.", "A label such as Ba1 counts that element's sites, in the structure's order.", "The formation energy is relative to bcc Ba, fcc Ir, bcc Ta and O₂ molecules.", "Our list of phases has no other structure of this formula, so none was compared."], "caution": "Some of these results are doubtful; see the notes after them.", "structure": {"cell": {"a": 5.784, "c": 28.613}, "sites": [["Ba", "6c", 0, 0, 0.2145], ["Ba", "6c", 0, 0, 0.3706], ["Ir", "3a", 0, 0, 0], ["Ir", "6c", 0, 0, 0.0877], ["Ta", "3b", 0, 0, 0.5], ["O", "18h", 0.1598, 0.8402, 0.9563], ["O", "18h", 0.1632, 0.8368, 0.5394]], "relaxed_in": "r²SCAN", "before_relaxation": {"source": "a guess, made by putting other elements into another crystal's structure, and relaxing or resizing it with learned potentials", "space_group": "R-3m", "cell": {"a": 5.798, "c": 28.532}, "sites": [["Ba", "6c", 0, 0, 0.2138], ["Ba", "6c", 0, 0, 0.3707], ["Ir", "3a", 0, 0, 0], ["Ir", "6c", 0, 0, 0.0873], ["Ta", "3b", 0, 0, 0.5], ["O", "18h", 0.1605, 0.8395, 0.9564], ["O", "18h", 0.1627, 0.8373, 0.5395]]}}, "values": {"formation_energy_eV_per_atom": -2.279, "energy_above_hull_meV_per_atom": 0, "cohesive_energy_eV_per_atom": 5.86, "band_gap_eV": 0.36, "gap_is_direct": false, "least_direct_gap_eV": 0.75, "density_g_per_cm3": 9.01, "volume_Å3_per_atom": 13.82, "magnetic_order": "none", "formation_energy_with_spin_orbit_eV_per_atom": -2.29, "band_gap_with_spin_orbit_eV": 0.44, "least_direct_gap_with_spin_orbit_eV": 0.74, "dimensions_of_bonding": 3, "is_polar": false, "nearest_neighbours_Å": {"Ta–O": 1.99, "Ir–O": 2.03, "Ba–O": 2.77}, "neighbours": {"Ba1": "12 O (3 at 2.77, 6 at 2.90 and 3 at 3.02 Å) [BaO₁₂ cuboctahedron]", "Ba2": "12 O (9 at 2.90 and 3 at 3.05 Å) [BaO₁₂ anticuboctahedron]", "Ir1": "6 O at 2.03 Å and 2 Ir at 2.51 Å [IrO₆ octahedron, angles 86 to 94°]", "Ir2": "6 O (3 at 2.04 and 3 at 2.05 Å) and 1 Ir at 2.51 Å [IrO₆ octahedron, angles 86 to 92°]", "Ta": "6 O at 1.99 Å [TaO₆ octahedron]", "O1": "2 Ir at 2.03 and 2.04 Å (76° apart) and 4 Ba (1 at 2.77 and 3 at 2.90 Å)", "O2": "1 Ta at 1.99 Å, 1 Ir at 2.05 Å (Ta–O–Ir 179°) and 4 Ba (2 at 2.90, 1 at 3.02 and 1 at 3.05 Å)"}, "shortest_distances_of_other_pairs_Å": {"Ba–Ir": 3.46, "Ba–Ta": 3.61, "Ba–Ba": 3.96}, "lowest_mixture_of_other_formulas": [{"formula": "BaIrO3", "space_group": "Pnma", "share_of_atoms": 0.688, "formation_energy_eV_per_atom": -1.826, "structure_is_from": "our own calculations"}, {"formula": "Ba5Ta4O15", "space_group": "P-3m1", "share_of_atoms": 0.3, "formation_energy_eV_per_atom": -3.315, "structure_is_from": "the Materials Project"}, {"formula": "Ir", "share_of_atoms": 0.013}], "energy_above_that_mixture_meV_per_atom": -29}, "notes_on_the_results": {"notes": ["With a gap as narrow as this crystal's, r²SCAN can put the wrong valley lowest, as it does in Ge.", "Through its 12 O, Ba1 shares faces with 7 Ba, 4 Ir and 3 Ta, and corners with 9 Ba and 3 Ir. Through its 12 O, Ba2 shares faces with 7 Ba, 6 Ir and 1 Ta, and corners with 9 Ba and 3 Ir. Through its 6 O, Ir1 shares faces with 6 Ba and 2 Ir, and corners with 6 Ba. Through its 6 O, Ir2 shares faces with 7 Ba and 1 Ir, and corners with 3 Ba and 3 Ta. Through its 6 O, Ta shares faces with 8 Ba, and corners with 6 Ir.", "The BaIrO₃ in the mixture lies 11 meV per atom below a measured form, which is in space group C2/m (COD 4124001).", "The relaxed crystal is itself among the listed phases, one built by analogy with a form of Ba₄BiIr₃O₁₂.", "No moments survive from a start with parallel spins.", "The band gap is indirect, from the zone-boundary point k = (0, 0.5, 1) to Γ. The least direct gap lies at the zone-boundary point k = (0, 0.5, 1). Here k is in the reciprocal axes of the conventional cell.", "In r²SCAN, a gap as narrow as this crystal's is often half the real one, or less."]}, "run_times": {"relaxation_and_ground_state": ["The learned potential PET-MAD, first guess at the structure, which DFT may not use (20 atoms): 10 s on 4 vCPUs (Intel Xeon).", "Our DFT code, r²SCAN single point, 6 runs (20 atoms): from 9 s (64 k-points, light settings) to 20 s (196 k-points) on 4 vCPUs (AMD EPYC), summing to 89 s.", "Our DFT code, r²SCAN relaxation (20 atoms, 64 k-points, 5 steps): 11 s on 16 vCPUs (AMD EPYC).", "Our DFT code, r²SCAN single point with band energies (20 atoms, 108 k-points, bands at 69 k-points): 11 s on 16 vCPUs (AMD EPYC).", "Our DFT code, r²SCAN single point with band energies (20 atoms, 108 k-points, bands at 8 k-points): 14 s on 4 vCPUs (AMD EPYC).", "Our DFT code, r²SCAN+SOC single point with band energies (20 atoms, 49 k-points, bands at 10 k-points): 14 s on 16 vCPUs (AMD EPYC).", "Together these used 17 vCPU-minutes."]}}